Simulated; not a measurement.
{"film": "amorphous In–Ga–Zn oxide (In:Ga:Zn = 2:3:1)", "defect": "none", "method": "Plane-wave PAW DFT in VASP 6.6.1, with the potentials In_d, Ga_d_GW, Zn, O and H, at 450 eV, in a periodic amorphous cell of about 72 metal atoms, made self-consistent at the one k-point (¼, ¼, ¼). Each run begins with a rough one in PBEsol, which in a charged cell gives a BRMIX warning, as it starts from neutral atoms. Every run is a single point at a structure that r²SCAN relaxed in our DFT code, in a cell that a learned potential had quenched. r²SCAN and LAK are meta-GGAs, and HSE06 is a screened hybrid. A shift is a core electron's binding energy, as XPS sees it, less its element's mean in the perfect cell. An initial-state shift has no hole, and is that of the depth of r²SCAN's 1s level, for the metals too. A shift with the hole comes from the cost in total energy of taking an electron from one atom's O 1s, In 3d, Ga 2p or Zn 2p shell and out of the cell, while the valence electrons relax, without spin, and the atoms and the other core electrons are held. That cost less the 1s level's depth is set against its mean over eight O, or two atoms of that metal, drawn at random from the perfect cell, and the difference is added to the initial-state shift. So a cell's drawn atoms of one element have the same mean shift in every method, and the methods' agreement on the metals is partly by construction. The crystals were relaxed in r²SCAN in VASP, and then run likewise. In, Ga and Zn count as bonded to O within 2.65, 2.35 and 2.5 Å, and to H within 2.45, 2.2 and 2.25, and H to O within 1.3.", "film's_making": "The film is modelled by 8 cubic, periodic and stoichiometric cells of 174 atoms, with no surface and no hydrogen of their own. A learned potential cooled each from a melt, at 10 K/ps from 1,900 to 700 K, at no pressure. r²SCAN relaxed the cells to zero pressure, though a cube keeps a shear stress of about 1 GPa, and aged them: it put a vacancy (neutral, and +2) or a proton at each O, or a hydride beside each metal atom, relaxed, undid that and relaxed again, and kept any form that was over 0.04 eV lower with no O–O or metal–metal bond. A wider search can still find lower ones. A sputtered or ALD film isn't made so, and its structure may differ.", "known_errors": "An initial-state shift can have the wrong sign beside a defect: in our first 450 or so defects, r²SCAN's hole added 0.4 to 1.0 eV at a hydroxyl, and took 0.3 to 1.0 eV from a metal with trapped electrons, 0.2 ± 0.1 from a hydride's metal and 0.1 ± 0.2 from an O beside a vacancy. Beside a charged defect that was alone, with no free carriers, the shifts would be roughly 0.2 eV higher for each positive charge and lower for each negative one, which can be 100% of them, and that isn't added. The few drawn atoms leave the zero of the shifts with a hole unsure by about 0.04 eV, or 8% of a shift of 0.5 eV. In five defects' cells, a cutoff of 600 eV or four k-points moved r²SCAN's shifts by at most 0.01 eV, or 2% of their mean size. Between gases, such shifts were within about 5% of those of PySCF with all electrons, though each metal had only two or three gases. No larger cell was tried, and no second code has repeated a film.", "lab_check": "Against hydroxyls' measured O 1s shifts in eight crystalline hydroxides and oxyhydroxides, r²SCAN's were 14% (0.16 eV) off on average, mostly too small, which passes our bar of 25%. LAK's and HSE06's were 12% off. In amorphous InGaZnO₄, ZnGa₂O₄ and ZnAl₂O₄, seven separations of O 1s from a metal's line, less the same in that metal's own oxide, were 92% (0.23 eV) off in r²SCAN, which misses that bar, though the sources themselves scatter by 0.1 to 0.3 eV. The shifts of metal–metal bonds in GaSe and InSe had the right sign and were 33% too small, but are too few for a test. No shift at a vacancy or a hydride was checked.", "series": "XPS shifts: perfect cells of amorphous In–Ga–Zn oxide (In:Ga:Zn = 2:3:1)", "cell": {"name": "cell 4", "atoms": "In24 Ga36 Zn12 O102", "side_Å": 13.04, "film's_density_g/cm³": 5.81}, "atoms": [{"line": "In 3d of atom 1", "neighbours": "O at 2.04, 2.07, 2.09, 2.09 and 2.32 Å; nearest metal Zn at 3.06 Å", "initial-state_shift_in_r²SCAN_eV": -0.3, "shift_with_the_hole_eV": {"r²SCAN": -0.27, "LAK": -0.29, "HSE06": -0.26}}, {"line": "In 3d of atom 8", "neighbours": "O at 2.04, 2.13, 2.18, 2.20, 2.33 and 2.63 Å; nearest metal Ga at 3.21 Å", "initial-state_shift_in_r²SCAN_eV": 0.11, "shift_with_the_hole_eV": {"r²SCAN": 0.09, "LAK": 0.11, "HSE06": 0.08}}, {"line": "Ga 2p of atom 45", "neighbours": "O at 1.84, 1.87, 1.88 and 1.90 Å; nearest metal Ga at 2.96 Å", "initial-state_shift_in_r²SCAN_eV": 0.39, "shift_with_the_hole_eV": {"r²SCAN": 0.38, "LAK": 0.39, "HSE06": 0.37}}, {"line": "Ga 2p of atom 54", "neighbours": "O at 1.80, 1.87, 1.87 and 1.91 Å; nearest metal Ga at 3.13 Å", "initial-state_shift_in_r²SCAN_eV": 0.37, "shift_with_the_hole_eV": {"r²SCAN": 0.38, "LAK": 0.37, "HSE06": 0.39}}, {"line": "Zn 2p of atom 64", "neighbours": "O at 1.88, 1.92, 1.96 and 2.13 Å; nearest metal In at 3.03 Å", "initial-state_shift_in_r²SCAN_eV": 0.13, "shift_with_the_hole_eV": {"r²SCAN": 0.12, "LAK": 0.11, "HSE06": 0.12}}, {"line": "Zn 2p of atom 66", "neighbours": "O at 1.88, 1.97, 2.05, 2.08 and 2.50 Å; nearest metal In at 2.91 Å", "initial-state_shift_in_r²SCAN_eV": 0.18, "shift_with_the_hole_eV": {"r²SCAN": 0.2, "LAK": 0.21, "HSE06": 0.2}}, {"line": "O 1s of atom 77", "neighbours_(and_how_many_O_each_metal_has)": "Ga at 1.86 Å (4 O), In at 2.12 Å (6 O), In at 2.30 Å (6 O), Zn at 2.39 Å (5 O)", "initial-state_shift_in_r²SCAN_eV": -0.48, "shift_with_the_hole_eV": {"r²SCAN": -0.62, "LAK": -0.62, "HSE06": -0.63}}, {"line": "O 1s of atom 84", "neighbours_(and_how_many_O_each_metal_has)": "Ga at 1.83 Å (4 O), Ga at 1.92 Å (5 O), In at 2.40 Å (6 O)", "initial-state_shift_in_r²SCAN_eV": -0.22, "shift_with_the_hole_eV": {"r²SCAN": -0.24, "LAK": -0.23, "HSE06": -0.27}}, {"line": "O 1s of atom 97", "neighbours_(and_how_many_O_each_metal_has)": "Ga at 1.95 Å (5 O), In at 2.18 Å (6 O), In at 2.18 Å (6 O), In at 2.32 Å (5 O)", "initial-state_shift_in_r²SCAN_eV": -0.39, "shift_with_the_hole_eV": {"r²SCAN": -0.53, "LAK": -0.54, "HSE06": -0.52}}, {"line": "O 1s of atom 98", "neighbours_(and_how_many_O_each_metal_has)": "Ga at 1.86 Å (5 O), Ga at 1.87 Å (4 O), Ga at 1.93 Å (5 O)", "initial-state_shift_in_r²SCAN_eV": 0.62, "shift_with_the_hole_eV": {"r²SCAN": 0.89, "LAK": 0.91, "HSE06": 0.91}}, {"line": "O 1s of atom 99", "neighbours_(and_how_many_O_each_metal_has)": "Ga at 1.83 Å (4 O), Ga at 1.87 Å (4 O), In at 2.00 Å (5 O)", "initial-state_shift_in_r²SCAN_eV": 0.27, "shift_with_the_hole_eV": {"r²SCAN": 0.5, "LAK": 0.49, "HSE06": 0.53}}, {"line": "O 1s of atom 103", "neighbours_(and_how_many_O_each_metal_has)": "Ga at 1.81 Å (4 O), Ga at 1.97 Å (6 O), In at 2.16 Å (6 O)", "initial-state_shift_in_r²SCAN_eV": -0.53, "shift_with_the_hole_eV": {"r²SCAN": -0.48, "LAK": -0.47, "HSE06": -0.5}}, {"line": "O 1s of atom 146", "neighbours_(and_how_many_O_each_metal_has)": "Ga at 1.86 Å (4 O), Ga at 2.06 Å (6 O), In at 2.20 Å (5 O), In at 2.23 Å (5 O)", "initial-state_shift_in_r²SCAN_eV": 0.68, "shift_with_the_hole_eV": {"r²SCAN": 0.58, "LAK": 0.58, "HSE06": 0.6}}, {"line": "O 1s of atom 147", "neighbours_(and_how_many_O_each_metal_has)": "Zn at 1.97 Å (5 O), Ga at 1.98 Å (5 O), In at 2.24 Å (5 O), In at 2.41 Å (5 O)", "initial-state_shift_in_r²SCAN_eV": -0.46, "shift_with_the_hole_eV": {"r²SCAN": -0.62, "LAK": -0.62, "HSE06": -0.64}}], "initial-state_shifts_of_all_its_atoms_in_r²SCAN_eV": {"In": {"atoms": 24, "standard_deviation": 0.19, "least": -0.33, "most": 0.3, "mean_by_neighbours,_where_three_or_more_have_them": {"the 17 with 5 O": 0.02, "the 6 with 6 O": -0.06}}, "Ga": {"atoms": 36, "standard_deviation": 0.25, "least": -0.51, "most": 0.54, "mean_by_neighbours,_where_three_or_more_have_them": {"the 24 with 4 O": 0.0, "the 10 with 5 O": 0.05}}, "Zn": {"atoms": 12, "standard_deviation": 0.33, "least": -0.59, "most": 0.51, "mean_by_neighbours,_where_three_or_more_have_them": {"the 9 with 4 O": -0.03, "the 3 with 5 O": 0.1}}, "O": {"atoms": 102, "standard_deviation": 0.35, "least": -0.91, "most": 1.05, "mean_by_neighbours,_where_three_or_more_have_them": {"the 8 with Ga2Zn": -0.08, "the 11 with Ga3": 0.08, "the 4 with GaZn2": -0.37, "the 16 with In2Ga": -0.11, "the 4 with In2Ga2": 0.3, "the 6 with In2GaZn": -0.03, "the 3 with In2Zn": -0.23, "the 3 with In3Ga": -0.2, "the 3 with In3Zn": 0.18, "the 22 with InGa2": 0.04, "the 4 with InGa2Zn": 0.37, "the 6 with InGaZn": -0.25}}}, "mean_binding_energy_of_O_1s_less_a_metal_line's,_less_the_same_in_its_crystalline_oxide_eV": {"In 3d, against In₂O₃": {"r²SCAN": 0.11, "LAK": 0.11, "HSE06": 0.09}, "Ga 2p, against β-Ga₂O₃": {"r²SCAN": -0.17, "LAK": -0.18, "HSE06": -0.19}, "Zn 2p, against ZnO": {"r²SCAN": -0.14, "LAK": -0.12, "HSE06": -0.11}}, "mean_seconds_for_one_hole_on_16_vCPUs,_with_the_last_two_starting_from_r²SCAN's_orbitals": {"the start in PBEsol": 304, "r²SCAN": 433, "LAK": 554, "HSE06": 3074}, "run_times": ["r²SCAN ground state, with core levels and field gradients, in VASP (174 atoms): 665 s on 16 vCPUs (Intel Xeon).", "single points with a core hole in r²SCAN, then LAK, then HSE06, in VASP, 14 runs (174 atoms): 3,463 to 5,324 s each on 16 vCPUs (AMD EPYC, Intel Xeon).", "LAK ground state, with core levels and field gradients, in VASP (174 atoms): 785 s on 16 vCPUs (AMD EPYC).", "HSE06 ground state, with core levels and field gradients, in VASP (174 atoms): 4,049 s on 16 vCPUs (AMD EPYC)."]}